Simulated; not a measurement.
{"formula": "ThCoGa4", "space_group": "Cmcm", "property": "electric field gradients and quadrupole couplings", "method": {"name": "r²SCAN", "program": "dft", "known_error": "In our tests on 74 crystals, 83 quadrupole couplings of various elements lay typically 10% from the measured ones, and within 25% four times in five, though small ones can be far off."}, "notes": ["The gradients are for atoms at rest. Vzz is the tensor's principal value of largest size. A coupling is the size of eQVzz/h, for the isotope's tabulated quadrupole moment Q (Stone, IAEA, INDC(NDS)-0833, 2021). A site's number counts its element's sites in the structure's order.", "Spin–orbit coupling is left out, which can move the gradients at and beside Th. In our tests it moved some heavy elements' by next to nothing, and Bi's in Bi₂Se₃ by over half.", "We haven't compared a gradient at Th with measurement, so the known error doesn't cover it.", "The remaining notes are on the crystal's structure and ground state.", "r²SCAN puts the magnetic metals Cr, Fe and Co too low in energy beside many of their compounds, so one that has been made can seem unstable, most of all where that element is among its competing phases."], "caution": "Some of these results are doubtful; see the notes after them.", "values": {"sites": {"Th": {"Vzz_1e21_V_per_m2": 20.1, "asymmetry": 0.38, "isotope": "229Th", "quadrupole_coupling_size_MHz": 1508, "highest_NQR_line_MHz": 440}, "Co": {"Vzz_1e21_V_per_m2": -2.46, "asymmetry": 0.18, "isotope": "59Co", "quadrupole_coupling_size_MHz": 25.0, "highest_NQR_line_MHz": 5.34}, "Ga1": {"Vzz_1e21_V_per_m2": 6.99, "asymmetry": 0.92, "Vzz_axis": "at 46° to its shortest bond (to Ga)", "isotope": "69Ga", "quadrupole_coupling_size_MHz": 28.9, "highest_NQR_line_MHz": 16.4}, "Ga2": {"Vzz_1e21_V_per_m2": -11.6, "asymmetry": 0.52, "Vzz_axis": "along b (towards a neighbouring Co)", "isotope": "69Ga", "quadrupole_coupling_size_MHz": 47.9, "highest_NQR_line_MHz": 25.0}, "Ga3": {"Vzz_1e21_V_per_m2": 8.32, "asymmetry": 0.6, "Vzz_axis": "at 52° to its shortest bond (to Co)", "isotope": "69Ga", "quadrupole_coupling_size_MHz": 34.4, "highest_NQR_line_MHz": 18.2}}}, "structure": {"cell": {"a": 4.137, "b": 15.596, "c": 6.562}, "sites": [["Th", "4c", 0, 0.3846, 0.25], ["Co", "4c", 0, 0.7266, 0.25], ["Ga", "4a", 0, 0, 0], ["Ga", "4c", 0, 0.5782, 0.25], ["Ga", "8f", 0, 0.1911, 0.0564]], "relaxed_in": "r²SCAN", "starting_structure": "a calculated one from the Materials Project"}, "ground_state": {"method": "r²SCAN", "program": "dft", "energy_above_hull_meV_per_atom": 9, "magnetic_order": "none"}, "notes_on_the_results": {"notes": ["By Löwdin's projections, Ga1's p orbital along the axis of Vzz holds 0.57 electrons, and the two across it 0.71 each on average; Ga2's p orbital along the axis of Vzz holds 0.79 electrons, and the two across it 0.62 each on average; Ga3's p orbital along the axis of Vzz holds 0.64 electrons, and the two across it 0.79 each on average. These counts move charge from anions to cations, so they compare only between sites with like neighbours, and to about 0.03 electron. In our tests an imbalance of under 0.2 electron followed the gradient poorly.", "At Th and Co, a coarser mesh of k-points may change the gradient by up to a quarter, or by 0.04 × 10²¹ V/m² where it is small.", "Where the asymmetry is near 1, Vzz's sign and axis say little."]}, "run_times": {"this_property": ["r²SCAN single point with electric field gradients, 2 runs (12 atoms): 14 s (900 k-points) and 16 s (480 k-points) on 16 vCPUs (AMD EPYC).", "r²SCAN single point (12 atoms, 480 k-points): 20 s on 16 vCPUs (AMD EPYC).", "Together these used 13 vCPU-minutes."]}}